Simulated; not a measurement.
{"formula": "Ti2AuC", "space_group": "R-3m", "property": "Mössbauer parameters", "of": {"nucleus": "197Au"}, "method": {"name": "r²SCAN", "program": "dft", "known_error": "Those of linear gold(I) were 11 to 38% too small, and those of square-planar gold(III) up to 1.9 mm/s off, most of all where the measured one is near zero."}, "notes": ["Spin–orbit coupling is left out, which can move the gradients at and beside Au. In our tests it moved some heavy elements' by next to nothing, and Bi's in Bi₂Se₃ by over half.", "The line was fitted to shifts from −1.47 to +2.45 mm/s, so one outside that range may be further off."], "caution": "The crystal's structure or ground state is in some doubt; see the notes after the results.", "structure": {"cell": {"a": 3.069, "c": 20.424}, "sites": [["Ti", "6c", 0, 0, 0.2238], ["Au", "3a", 0, 0, 0], ["C", "3b", 0, 0, 0.5]], "relaxed_in": "r²SCAN", "starting_structure": "a calculated one from the Alexandria database"}, "values": {"sites": {"Au": {"isomer_shift_mm_per_s": null, "quadrupole_splitting_mm_per_s": -3.08, "Vzz_1e21_V_per_m2": -29.0, "asymmetry": 0, "Vzz_axis": "along c"}}}, "ground_state": {"method": "r²SCAN", "program": "dft", "energy_above_hull_meV_per_atom": 31, "magnetic_order": "none"}, "notes_on_the_results": {"notes": ["The parameters are for atoms at rest. Velocities are for the γ ray of 77.3 keV. The splitting has the sign of eQVzz, for the ground level's tabulated quadrupole moment Q of +547 mb (Stone, IAEA, INDC(NDS)-0833, 2021).", "At Au the isomer shift comes out as +4.62 mm/s.", "By Löwdin's projections in the DFT code, Au's d orbitals hold 9.62 electrons, and dxy + dx²−y² − (dxz + dyz)/2 − dz² is +0.08, with z along the axis of Vzz. These counts move charge from anions to cations, so they compare only between sites with like neighbours, and to about 0.03 electron. A positive imbalance makes Vzz more positive, but uneven p orbitals, which aren't counted, often outweigh it.", "The isomer shift is against a source in Pt, from the density at the nucleus by a straight line that is fitted to the measured shifts of 12 sites. It misses those by nearly a fifth of their range, so the shift isn't given as a value.", "The remaining notes are on the crystal's structure and ground state.", "Another structure of this formula, one from OQMD in space group Cmcm, lies 31 meV per atom below the crystal."]}, "run_times": {"this_property": ["r²SCAN single point with electric field gradients (4 atoms, 21,168 k-points): 2.5 min on 4 vCPUs (Intel Xeon).", "r²SCAN single point with electric field gradients on a coarser k-mesh as a check (4 atoms, 7,744 k-points): 39 s on 4 vCPUs (Intel Xeon).", "r²SCAN single point (4 atoms, 4,624 k-points): 22 s on 4 vCPUs (AMD EPYC).", "Together these used 14 vCPU-minutes."]}}